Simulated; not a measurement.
{"formula": "Cs2ZnGeTe4", "space_group": "I-42m", "property": "band gap", "method": {"name": "HSE06, without phonons or spin–orbit coupling, but for the values that name the coupling", "program": "dft", "known_error": "In our tests on 150 semiconductors to which it gave 1 to 4 eV, HSE06 missed the measured gap by 0.3 eV on average, and was up to about 1 eV too narrow in ionic ones."}, "notes": ["The change that spin–orbit coupling makes to the gap is from HSE06 made self-consistent with it.", "In our tests on 16 gaps under 4 eV, HSE06 with the coupling was 0.2 eV narrower than measured on average, and it can be 1 eV narrower in an ionic crystal.", "Coordinates of k are in the reciprocal axes of the conventional cell."], "structure": {"cell": {"a": 9.017, "c": 7.157}, "sites": [["Cs", "4c", 0, 0.5, 0], ["Zn", "2a", 0, 0, 0], ["Ge", "2b", 0, 0, 0.5], ["Te", "8i", 0.1543, 0.1543, 0.2592]], "relaxed_in": "r²SCAN+rVV10", "starting_structure": "a calculated one from the Alexandria database"}, "values": {"band_gap_eV": 1.35, "gap_type": "indirect", "valence_top_at": "Γ", "conduction_bottom_at": "zone-boundary point k = (1, 0, 0)", "least_direct_gap_eV": 1.86, "least_direct_gap_at": "zone-boundary point k = (1, 0, 0)", "band_gap_with_spin_orbit_eV": 1.06, "least_direct_gap_with_spin_orbit_eV": 1.84}, "ground_state": {"method": "r²SCAN+rVV10", "program": "dft", "energy_above_hull_meV_per_atom": 13, "band_gap_eV": 0.87, "band_gap_with_spin_orbit_eV": 0.61, "magnetic_order": "none"}, "run_times": {"this_property": ["HSE06 single point with band energies, 2 runs (8 atoms): 11 s (3×3×3 k-mesh, bands at 1 k-point) and 20 s (45 k-points, bands at 3 k-points) on 16 vCPUs.", "HSE06+SOC single point with band energies (8 atoms, 3×3×3 k-mesh, bands at 1 k-point): 2.0 min on 16 vCPUs (Intel Xeon).", "Together these used 40 vCPU-minutes."]}}